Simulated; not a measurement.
{"formula": "TmS", "space_group": "Fm-3m", "property": "optical response and colour of a metal", "method": {"name": "r²SCAN", "program": "our DFT code", "known_error": "In our tests on 21 metals, its reflectance near 633 nm missed the measured one by 4 percentage points in the median, but by 19 to 28 in copper, TiN and AuAl₂, and in an earlier test by 38 in VN."}, "notes": ["The spectrum is that of independent particles, without local fields or spin–orbit coupling. The free electrons' damping isn't calculated, but taken as 0.1 eV. The transitions between bands are smeared by 0.1 eV, and their lifetimes, which would smooth peaks and dips, are left out.", "A reflectance is a flat surface's at normal incidence, and the colour is that of its mirror reflection in daylight. They and ε are means over polarisations. The film is free-standing and has that mean ε, and the sunlight is AM1.5G. The sphere is far smaller than the wavelength, and a value for a range is a mean over photon energy.", "The 4f electrons of Tm are held in the core, so every transition from or to them is missing.", "The lowest plasmon is taken as the first energy at which ε₁ rises through zero with an ε₂ under 2, or under 5 if that zero is sharp. The strongest peak of energy loss can lie far higher.", "The remaining notes are on the crystal's structure and ground state.", "Tm is calculated as trivalent, with its 4f electrons held in the core, so their moment and levels are left out. Its PAW file is pslibrary's, regenerated with an added f projector that was set by agreement with VASP."], "values": {"unscreened_plasma_energy_of_free_electrons_eV": 7.35, "lowest_plasmon_eV": 3.28, "interband_onset_eV": null, "width_of_clear_window_above_plasmon_eV": 0.0, "reflectance_percent": {"450 nm": 52, "550 nm": 82, "633 nm": 89, "650 nm": 89}, "permittivity_at_633_nm": {"ε1": -9.3, "ε2": 2.0}, "interband_ε2": {"0.5 eV": 5.8, "0.75 eV": 2.5, "1 eV": 1.7, "1.25 eV": 1.6, "1.5 eV": 1.4, "2 eV": 1.2, "3 eV": 1.4, "5 eV": 2.5}, "plasmonic_quality_−ε1/ε2_at_633_nm": 4.7, "colour_CIELAB": {"L*": 92, "a*": -4, "b*": 23, "C*": 24}, "sunlight_absorbed_by_an_opaque_piece_percent": 17, "daylight_through_a_10_nm_film_percent": 73, "absorption_of_a_small_sphere_in_water_um2_per_um3": {"400 to 700 nm": 71, "700 to 1350 nm": 1.6}, "mean_interband_ε2_from_800_to_2500_nm": 2.2}, "structure": {"cell": {"a": 5.407}, "sites": [["Tm", "4a", 0, 0, 0], ["S", "4b", 0.5, 0.5, 0.5]], "relaxed_in": "r²SCAN", "starting_structure": "a calculated one from the Materials Project"}, "ground_state": {"method": "r²SCAN", "program": "our DFT code", "energy_above_hull_meV_per_atom": 0, "magnetic_order_without_4f_moments": "none"}, "notes_on_the_results": {"notes": ["With the transitions between bands, the lowest plasmon lies at 3.28 eV, where the mean ε₁ rises through zero and ε₂, with the free electrons' part, is 1.4.", "Up to 8 eV, the mean ε₂ of the transitions between bands has a local peak of 1.5 at 3.0 eV. It is already over 1 at 0.3 eV, the lowest energy that is looked at, so no onset is given. But it falls under 1 higher up. Counting only energies below 5 eV, it stays there longest from 3.64 eV, and that stretch ends at 4.25 eV. It is over 1 at the plasmon, so no clear window, in which it would stay under 1, opens there.", "Between 0.5 and 5 eV, a small sphere of it in water absorbs with its most prominent peak at 2.51 eV, where its cross-section for each volume is 179 μm² per μm³ and ε is −3.5 + 1.5i. The sphere's plasmon needs ε₁ near −3.5 and a small ε₂."]}, "run_times": {"this_property": ["Our DFT code, r²SCAN single point with independent-particle optics (2 atoms, 11×11×11 k-mesh, 18 empty bands): 12 s on 4 vCPUs (AMD EPYC)."]}}